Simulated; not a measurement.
{"series": "Core levels after adsorption of Cl2 on β-Si₃N₄(0001)", "what_changes": "how the surface is ended", "about": "These values are gathered from the members' own records, and the series may have further members that aren't given here. A pair of members is compared in the methods that have both. The methods disagree on it if two put it in opposite orders, each by more than any stated margin, and it's otherwise too close to tell if one is within that margin. Signs are counted likewise. A percentage is null where the mean size is within the margin. Agreement between methods doesn't show that they're right.", "quantities": [{"quantity": "Cl 2p3/2 binding energy from the clean face's vacuum level, in eV", "methods_and_checks": ["Plane-wave PAW DFT in VASP 6.6.1, as the difference of total energies with and without a core hole, corrected on a surface for the hole's periodic images. Each functional takes the same structure, which r²SCAN+rVV10 in our DFT code relaxed, mostly from a learned potential's proposal. Each element's binding energies are tied to one measured line, so the functionals' agreement on their size shows little, and it's their changes between members that test them. The runs have a frozen core, and on our test molecules r²SCAN's 2p shifts of Al, Si, P and S were on average 6 to 7% larger than all-electron PySCF's, by up to 0.6 eV, and some metals' were off by as large a share or more. A small shift whose initial- and final-state parts nearly cancel can be off by a larger one. A member with unlike atoms of an element gives the sort that its note names. Unless the quantity names an element, that atom can be of another element from one member to the next, as the one that binds comes first. Outside metals each face has its own zero, its vacuum level, so a change of binding energy between faces includes that of their potentials, and spectra wouldn't show it as it stands. Members can differ in their site and coverage, and their own records have the known errors."], "members": [{"member": "bare β-Si₃N₄(0001)", "note": "2p3/2 of Cl in Cl2, bonded to Cl, and to Si of the surface; its own record has a doubt; its sort is unchecked against measurements. Its energy was slow to settle, probably as electrons drifted into a level that the hole pulls down, so every functional's value may include some or all of that transfer. Its values, but for PBEsol's, are from a second start, which stops sooner, with less transfer of electrons, and where a transfer is real the first may be the better.", "HSE06": 206.84, "PBEsol": 206.55}, {"member": "β-Si₃N₄(0001) with 6.0 NH₂ and 6.0 NH per nm²", "note": "2p3/2 of Cl in Cl2 (which has no bond to the surface), bonded to Cl; the mean of 1 at 202.33 and 1 at 203.59 in r²SCAN; its own record has a doubt; its sort is unchecked against measurements. At least one line's energy was slow to settle, probably as electrons drifted into a level that the hole pulls down, so every functional's value may include some or all of that transfer. At least one line's values, but for PBEsol's, are from a second start, which stops sooner, with less transfer of electrons, and where a transfer is real the first may be the better.", "HSE06": 203.08, "PBEsol": 202.91}]}, {"quantity": "shift from free Cl2's Cl bonded to Cl, in eV", "methods_and_checks": ["Plane-wave PAW DFT in VASP 6.6.1, as the difference of total energies with and without a core hole, corrected on a surface for the hole's periodic images. Each functional takes the same structure, which r²SCAN+rVV10 in our DFT code relaxed, mostly from a learned potential's proposal. Each element's binding energies are tied to one measured line, so the functionals' agreement on their size shows little, and it's their changes between members that test them. The runs have a frozen core, and on our test molecules r²SCAN's 2p shifts of Al, Si, P and S were on average 6 to 7% larger than all-electron PySCF's, by up to 0.6 eV, and some metals' were off by as large a share or more. A small shift whose initial- and final-state parts nearly cancel can be off by a larger one. A member with unlike atoms of an element gives the sort that its note names. Unless the quantity names an element, that atom can be of another element from one member to the next, as the one that binds comes first. Outside metals each face has its own zero, its vacuum level, so a change of binding energy between faces includes that of their potentials, and spectra wouldn't show it as it stands. Members can differ in their site and coverage, and their own records have the known errors."], "members": [{"member": "bare β-Si₃N₄(0001)", "note": "2p3/2 of Cl in Cl2, bonded to Cl, and to Si of the surface; counted from free Cl2's Cl bonded to Cl; its own record has a doubt; its sort is unchecked against measurements. Its energy was slow to settle, probably as electrons drifted into a level that the hole pulls down, so every functional's value may include some or all of that transfer. Its values, but for PBEsol's, are from a second start, which stops sooner, with less transfer of electrons, and where a transfer is real the first may be the better.", "HSE06": -1.05, "PBEsol": -1.36}, {"member": "β-Si₃N₄(0001) with 6.0 NH₂ and 6.0 NH per nm²", "note": "2p3/2 of Cl in Cl2 (which has no bond to the surface), bonded to Cl; the mean of 1 at -5.59 and 1 at -4.33 in r²SCAN; counted from free Cl2's Cl bonded to Cl; its own record has a doubt; its sort is unchecked against measurements. At least one line's energy was slow to settle, probably as electrons drifted into a level that the hole pulls down, so every functional's value may include some or all of that transfer. At least one line's values, but for PBEsol's, are from a second start, which stops sooner, with less transfer of electrons, and where a transfer is real the first may be the better.", "HSE06": -4.81, "PBEsol": -5.0}]}]}